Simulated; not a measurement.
{"formula": "PbSn(PO4)2", "space_group": "P2_1/c", "property": "electric field gradients and quadrupole couplings", "method": {"name": "r²SCAN", "program": "dft", "known_error": "In our tests on 74 crystals, 83 quadrupole couplings of various elements lay typically 10% from the measured ones, and within 25% four times in five, though small ones can be far off."}, "notes": ["The gradients are for atoms at rest. Vzz is the tensor's principal value of largest size. A coupling is the size of eQVzz/h, for the isotope's tabulated quadrupole moment Q (Stone, IAEA, INDC(NDS)-0833, 2021). A site's number counts its element's sites in the structure's order.", "Spin–orbit coupling is left out, which can move the gradients at and beside Pb and Sn. In our tests it moved some heavy elements' by next to nothing, and Bi's in Bi₂Se₃ by over half.", "We haven't compared a gradient at Pb with measurement, so the known error doesn't cover it.", "The remaining notes are on the crystal's structure and ground state.", "The gap in r²SCAN is typically 20 to 30% too narrow, by our tests.", "With spin–orbit coupling a gap in r²SCAN is usually too narrow, so it needn't be nearer the real one than the gap without."], "caution": "Some of these results are doubtful; see the notes after them.", "values": {"sites": {"Pb": {"Vzz_1e21_V_per_m2": -25.6, "asymmetry": 0.85}, "Sn": {"Vzz_1e21_V_per_m2": -2.13, "asymmetry": 0.55}, "P1": {"Vzz_1e21_V_per_m2": -2.14, "asymmetry": 0.17}, "P2": {"Vzz_1e21_V_per_m2": 1.38, "asymmetry": 0.98}, "O1": {"Vzz_1e21_V_per_m2": 11.7, "asymmetry": 0.4, "Vzz_axis": "at 16° to its shortest bond (to P)", "isotope": "17O", "quadrupole_coupling_size_MHz": 7.27, "highest_NQR_line_MHz": 2.12}, "O2": {"Vzz_1e21_V_per_m2": 10.8, "asymmetry": 0.57, "Vzz_axis": "at 15° to its shortest bond (to P)", "isotope": "17O", "quadrupole_coupling_size_MHz": 6.67, "highest_NQR_line_MHz": 1.89}, "O3": {"Vzz_1e21_V_per_m2": 10.6, "asymmetry": 0.52, "Vzz_axis": "at 21° to its shortest bond (to P)", "isotope": "17O", "quadrupole_coupling_size_MHz": 6.56, "highest_NQR_line_MHz": 1.88}, "O4": {"Vzz_1e21_V_per_m2": 9.21, "asymmetry": 0.33, "Vzz_axis": "towards a neighbouring P", "isotope": "17O", "quadrupole_coupling_size_MHz": 5.7, "highest_NQR_line_MHz": 1.68}, "O5": {"Vzz_1e21_V_per_m2": 8.23, "asymmetry": 0.27, "Vzz_axis": "towards a neighbouring P", "isotope": "17O", "quadrupole_coupling_size_MHz": 5.09, "highest_NQR_line_MHz": 1.51}, "O6": {"Vzz_1e21_V_per_m2": 11.3, "asymmetry": 0.45, "Vzz_axis": "at 14° to its shortest bond (to P)", "isotope": "17O", "quadrupole_coupling_size_MHz": 6.97, "highest_NQR_line_MHz": 2.02}, "O7": {"Vzz_1e21_V_per_m2": 10.2, "asymmetry": 0.75, "Vzz_axis": "at 13° to its shortest bond (to P)", "isotope": "17O", "quadrupole_coupling_size_MHz": 6.31, "highest_NQR_line_MHz": 1.74}, "O8": {"Vzz_1e21_V_per_m2": 10.9, "asymmetry": 0.45, "Vzz_axis": "at 17° to its shortest bond (to P)", "isotope": "17O", "quadrupole_coupling_size_MHz": 6.75, "highest_NQR_line_MHz": 1.95}}}, "structure": {"cell": {"a": 4.856, "b": 14.801, "c": 9.897, "beta": 116.52}, "sites": [["Pb", "4e", 0.1218, 0.0988, 0.4081], ["Sn", "4e", 0.1857, 0.1418, 0.9506], ["P", "4e", 0.1744, 0.7367, 0.8894], ["P", "4e", 0.4485, 0.5239, 0.7038], ["O", "4e", 0.021, 0.6787, 0.4173], ["O", "4e", 0.0681, 0.7336, 0.716], ["O", "4e", 0.1044, 0.5388, 0.662], ["O", "4e", 0.1081, 0.6502, 0.949], ["O", "4e", 0.3695, 0.0046, 0.627], ["O", "4e", 0.4316, 0.1091, 0.8387], ["O", "4e", 0.4698, 0.2486, 0.5365], ["O", "4e", 0.4798, 0.0617, 0.1227]], "relaxed_in": "r²SCAN", "starting_structure": "a calculated one from the Materials Project"}, "ground_state": {"method": "r²SCAN", "program": "dft", "energy_above_hull_meV_per_atom": 0, "magnetic_order": "none"}, "notes_on_the_results": {"notes": ["By Löwdin's projections, O1's p orbital along the axis of Vzz holds 1.51 electrons, and the two across it 1.80 each on average; O6's p orbital along the axis of Vzz holds 1.52 electrons, and the two across it 1.80 each on average; O8's p orbital along the axis of Vzz holds 1.52 electrons, and the two across it 1.80 each on average. These counts move charge from anions to cations, so they compare only between sites with like neighbours, and to about 0.03 electron. In our tests such counts followed large changes of a gradient, but not always those of about 10%.", "Where the asymmetry is near 1, Vzz's sign and axis say little.", "The remaining notes are on the crystal's structure and ground state.", "The ground state's band edges weren't searched for again with spin–orbit coupling, so its gap with that may be too wide."]}, "run_times": {"this_property": ["r²SCAN single point with electric field gradients (48 atoms, 64 k-points): 28 s on 16 vCPUs (AMD EPYC).", "r²SCAN single point (48 atoms, 64 k-points): 53 s on 16 vCPUs (AMD EPYC).", "Together these used 22 vCPU-minutes."]}}